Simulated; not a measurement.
{"formula": "Rb2SiAs2", "space_group": "Ibam", "property": "lattice thermal conductivity", "of": {"temperature_K": 300}, "method": {"name": "the phonons' Boltzmann equation with three-phonon, four-phonon and isotope scattering, and wave-like tunnelling between branches, on forces from r²SCAN+rVV10", "program": "The DFT code, phono3py 4.13 and FourPhonon 1.3, with our own scripts for the force constants", "known_error": "In our test of r²SCAN near 300 K on 44 crystals that are bonded in three dimensions, it lay typically 13% above single crystals' measured values and 50% above polycrystals', and one in ten was off by a factor of 2."}, "notes": ["The crystal is taken as perfectly ordered, and any mixing of its elements on one kind of site, as in a solid solution, would usually lower the conductivity, and greatly if their masses differ widely.", "The conductivity is a mean over directions, for the perfect lattice as it is at 0 K, whether or not that survives to this temperature.", "The force constants were fitted to the forces in 128 randomly displaced supercells, with Born charges found by perturbation theory with r²SCAN.", "The strongest bonds set the cubic forces' share, which says little of a loosely held atom.", "The carriers' medians are weighted by the heat that each mode carries, and that of the free path needn't be the product of the other two. These medians follow whichever modes still carry the heat, so more scattering can raise them.", "The carriers' speed along a direction is only its part that way, and the figures that name no direction are of the mean.", "Branches are counted from the lowest at each wavevector.", "The phonons' mesh has 990 wavevectors, and a listed mode's share of the heat is that of all its equivalent wavevectors together. The modes nearest Γ also stand for the longer waves that the mesh misses, so their shares, and those of the lowest frequencies, depend on the mesh.", "Tunnelling between branches is in the conductivity, and is left out of the shares of the heat and of the medians.", "Wavevectors q are in the reciprocal axes of the conventional cell. After ≡ comes the shortest equivalent one.", "The remaining notes are on the crystal's structure and ground state.", "The gap in r²SCAN+rVV10 is typically 20 to 30% too narrow, by our tests."], "caution": "Some of these results are doubtful; see the notes after them.", "structure": {"cell": {"a": 7.221, "b": 13.758, "c": 6.374}, "sites": [["Rb", "8j", 0.1618, 0.3549, 0], ["Si", "4a", 0, 0, 0.25], ["As", "8j", 0.162, 0.0966, 0]], "relaxed_in": "r²SCAN+rVV10", "starting_structure": "a calculated one from the Materials Project"}, "values": {"conductivity_W_per_m_K": 1.5, "conductivity_by_axis_W_per_m_K": {"a": 0.99, "b": 0.8, "c": 2.6}, "isotopically_pure_conductivity_W_per_m_K": 1.5, "conductivity_in_100_nm_grains_W_per_m_K": 1.2, "conductivity_by_axis_within_one_100_nm_grain_W_per_m_K": {"a": 0.75, "b": 0.66, "c": 2.1}, "frequency_below_which_heat_is_carried_in_100_nm_grains_cm-1": {"50%": 40, "90%": 176}, "percent_of_heat_by_the_lowest_three_branches_in_100_nm_grains": 61, "lattice_thermal_diffusivity_mm2_per_s": 1.2, "isochoric_heat_capacity_MJ_per_m3_K": 1.23, "heat_carriers": {"median_free_path_nm": 18, "median_speed_km_per_s": 2.1, "median_lifetime_ps": 7.8, "percent_of_heat_capacity_that_carries_half_the_heat": 1.4}, "heat_carriers_along_the_best_direction": {"median_speed_km_per_s": 2.3, "median_lifetime_ps": 7.4, "percent_of_heat_capacity_that_carries_half_the_heat": 0.95}, "heat_carriers_along_the_worst_direction": {"median_speed_km_per_s": 1.2, "median_lifetime_ps": 6.2, "percent_of_heat_capacity_that_carries_half_the_heat": 0.55}, "frequency_below_which_heat_is_carried_cm-1": {"50%": 33, "90%": 165}, "percent_of_heat_by_frequency_cm-1": {"0 to 50": 70, "50 to 100": 12, "100 to 150": 6, "150 to 200": 6, "200 to 250": 1, "250 to 300": 0, "300 to 350": 1, "350 to 400": 5, "over 400": 1}, "percent_of_heat_by_branch": {"1": 19, "2": 26, "3": 24, "4": 2, "5": 0, "6": 1, "7 to 30": 26}, "modes_that_carry_the_most_heat": [{"branch": 3, "at": "q = (0, 1/5, 1/11)", "equivalent_wavevectors": 4, "frequency_cm-1": 22, "speed_km_per_s": 4.2, "lifetime_ps": 32, "percent_of_heat": 3.5}, {"branch": 3, "at": "q = (0, 0, 1/11)", "equivalent_wavevectors": 2, "frequency_cm-1": 22, "speed_km_per_s": 4.5, "lifetime_ps": 36, "percent_of_heat": 2.5}, {"branch": 3, "at": "q = (1/9, 1/5, 1/11)", "equivalent_wavevectors": 8, "frequency_cm-1": 26, "speed_km_per_s": 3.4, "lifetime_ps": 17, "percent_of_heat": 2.2}, {"branch": 3, "at": "q = (1/9, 0, 1/11)", "equivalent_wavevectors": 4, "frequency_cm-1": 25, "speed_km_per_s": 3.9, "lifetime_ps": 23, "percent_of_heat": 2.2}, {"branch": 2, "at": "q = (0, 2/5, 1/11)", "equivalent_wavevectors": 4, "frequency_cm-1": 22, "speed_km_per_s": 4.1, "lifetime_ps": 21, "percent_of_heat": 1.7}, {"branch": 2, "at": "q = (1/9, 2/5, 1/11)", "equivalent_wavevectors": 8, "frequency_cm-1": 25, "speed_km_per_s": 3.3, "lifetime_ps": 15, "percent_of_heat": 1.6}, {"branch": 2, "at": "q = (0, 3/5, 1/11)", "equivalent_wavevectors": 4, "frequency_cm-1": 23, "speed_km_per_s": 4.0, "lifetime_ps": 18, "percent_of_heat": 1.3}, {"branch": 2, "at": "q = (0, 1/5, 0)", "equivalent_wavevectors": 2, "frequency_cm-1": 7, "speed_km_per_s": 1.3, "lifetime_ps": 180, "percent_of_heat": 1.2}], "heat_capacity_weighted_anharmonic_linewidth_percent_of_frequency": 2.6, "cubic_forces_at_classical_thermal_displacements_percent_of_harmonic": 21, "four_phonon_percent_of_heat_carrying_phonons_scattering": 9, "tunnelling_percent_of_conductivity": 7}, "ground_state": {"method": "r²SCAN+rVV10", "program": "dft", "energy_above_hull_meV_per_atom": 0, "magnetic_order": "none"}, "notes_on_the_results": {"notes": ["The conductivity would be 10% higher without four-phonon scattering, and 2% lower in the relaxation-time approximation.", "Our own correction for the longest sound waves, which phono3py's mesh samples poorly, gives 9% of the conductivity.", "The grains' walls are taken to scatter every phonon. The conductivity in grains includes 0.10 W/(m K) of tunnelling, which was calculated again with the walls' scattering added to the modes' widths. The values by axis within one grain include tunnelling.", "Tunnelling isn't calculated again for the mean values without four-phonon scattering and with one isotope of each element, but is held at 0.10 W/(m K).", "By the fitted force constants, the lowest optical mode at Γ is 58 cm⁻¹, moving the atoms mostly along c, with 99% of its kinetic energy on Rb; and the lowest mode of the waves that double the cell, at the zone-boundary point q = (0, 0, 1) ≡ (0, 1, 0), is 11 cm⁻¹, moving the atoms mostly along c, with 46% of its kinetic energy on As and 45% on Rb. Under 40 cm⁻¹ the fit can be off by tens of cm⁻¹, and can hide a weak instability. A mode can be low because its atoms are heavy, so these shares needn't show which atom is held most loosely.", "In its harmonic spectrum, by frozen waves, a mode at Γ or on the zone's boundary is too soft, beside the calculation's noise, to be sure of its frequency or that it's real."]}, "run_times": {"this_property": ["Drawing of randomly displaced supercells: 1 s on 4 vCPUs (AMD EPYC).", "r²SCAN+rVV10 single point, 120 runs: from 6 s (40 atoms, 4 k-points) to 21 s (50 atoms, 12 k-points) on 16 vCPUs (AMD EPYC), summing to 23 min.", "r²SCAN+rVV10 single point, 12 runs (30 atoms, 6 k-points): 18 to 19 s each on 4 vCPUs (AMD EPYC), summing to 3.7 min.", "r²SCAN DFPT permittivity and Born charges with their ground state (10 atoms, 48 k-points, further k-points of its own for the field's response): 40 s on 16 vCPUs (AMD EPYC).", "phono3py and FourPhonon, phonon Boltzmann transport with three-phonon scattering and randomly sampled four-phonon processes, after a fit of force constants to given forces (10 atoms, 990 three-phonon q-points): 3.5 min on 16 vCPUs (AMD EPYC).", "Together these used 7.5 vCPU-hours."]}}